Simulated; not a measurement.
{"material": "amorphous Zr₉₁Hf₉ oxide", "nominal_atomic_percent": {"Hf": 3.0, "O": 66.67, "Zr": 30.33}, "how_its_cells_were_made": "The learned potential PET-MAD-S 1.6 cooled 6 melts of about 99 atoms (starting temperature 3600 to 4200 K) at 78 to 280 K/ps, with its pressure corrected to DFT's, to 45% of their starting temperature, and then to 300 K in a few ps. VASP, in r²SCAN+rVV10 without spin, then relaxed each glass's atoms and volume at 0 K. Springs kept the hot anions from pairing. So fast a quench leaves more disorder than a real glass has, and the composition may really crystallise or unmix.", "cell": "Number 2 of 6. One cell's values scatter about the glass's.", "atoms_in_the_cell": {"Hf": 3, "O": 66, "Zr": 30}, "structure": {"method": "A learned potential's quench, last relaxed in r²SCAN+rVV10 by our DFT code.", "cubic_cell_side_angstrom": 10.674, "positions_angstrom": {"Hf": [[2.63, 4.34, 6.01], [10.34, 2.79, 4.87], [1.86, 5.89, 3.22]], "O": [[0.82, 3.61, 6.36], [3.49, 7.56, 10.45], [6.22, 1.06, 3.52], [5.33, 9.27, 8.76], [6.22, 3.96, 2.88], [0.03, 3.7, 1.72], [5.35, 2.12, 7.9], [3.82, 2.89, 2.01], [5.86, 4.05, 10.59], [6.32, 0.96, 0.84], [9.11, 3.07, 6.55], [1.74, 9.9, 1.17], [8.54, 0.05, 6.78], [2.36, 8.45, 8.11], [3.98, 3.2, 5.02], [8.3, 3.78, 0.98], [8.68, 3.38, 9.13], [1.08, 1.7, 3.67], [7.26, 5.41, 5.92], [7.52, 7.87, 6.84], [1.36, 2.04, 0.34], [1.21, 10.66, 9.12], [6.18, 6.59, 9.26], [0.3, 0.6, 5.97], [7.12, 0.75, 8.92], [10.18, 8.37, 5.63], [2.21, 6.31, 5.4], [0.26, 2.3, 8.52], [5.05, 8.86, 3.38], [2.37, 5.03, 1.48], [3.65, 0.49, 3.63], [9.46, 0.72, 9.8], [10.15, 5.94, 6.3], [6.63, 4.38, 8.13], [8.98, 3.79, 3.71], [2.84, 3.39, 7.87], [7.97, 8.84, 4.16], [1.36, 5.89, 8.05], [6.5, 2.77, 5.58], [7.83, 8.93, 9.56], [5.65, 6.58, 1.42], [3.16, 0.69, 6.16], [8.92, 1.35, 4.21], [4.31, 10.0, 0.39], [9.02, 6.02, 8.76], [3.92, 5.52, 3.61], [3.96, 2.36, 10.05], [6.62, 9.11, 1.34], [5.66, 10.47, 6.37], [2.38, 7.84, 3.08], [2.46, 8.92, 5.56], [3.65, 5.05, 10.05], [4.52, 5.12, 6.75], [5.85, 6.71, 4.43], [8.93, 1.35, 1.5], [0.13, 6.57, 2.46], [4.68, 7.83, 6.48], [9.47, 9.05, 0.96], [8.28, 6.37, 3.45], [1.35, 4.12, 4.02], [0.83, 7.63, 10.58], [3.47, 0.2, 8.8], [0.24, 9.82, 3.6], [0.35, 4.48, 9.93], [10.3, 8.74, 8.21], [8.51, 6.39, 0.61]], "Zr": [[4.95, 1.38, 5.22], [2.47, 9.32, 10.12], [4.67, 3.89, 8.73], [9.48, 7.73, 9.8], [5.69, 4.55, 4.69], [10.3, 4.41, 7.89], [8.68, 6.9, 5.41], [0.53, 8.64, 2.0], [7.72, 2.36, 2.8], [6.07, 6.43, 7.22], [1.01, 7.55, 6.78], [5.22, 0.84, 9.7], [1.88, 0.08, 4.63], [5.07, 10.58, 2.26], [4.56, 4.62, 1.4], [3.94, 7.55, 4.53], [6.77, 7.67, 2.87], [10.01, 2.62, 10.67], [3.77, 9.6, 7.14], [8.11, 10.52, 0.35], [9.29, 10.15, 4.85], [1.85, 2.86, 2.18], [10.32, 0.25, 8.0], [7.06, 9.66, 7.68], [9.31, 5.18, 2.13], [1.86, 5.87, 10.06], [2.17, 1.86, 9.12], [7.39, 2.57, 7.51], [5.43, 7.99, 10.55], [7.6, 4.96, 10.02]]}}, "density": {"method": "The volume that VASP's r²SCAN+rVV10 gave after the learned potential's quench.", "known_error": "It was 4% from the measured density (root mean square) in 45 oxide glasses and dense films.", "g_per_cm3": 5.91}, "thermal_conductivity": {"method": "Calculated by the harmonic theory of Allen and Feldman, in r²SCAN+rVV10 without spin, by our plane-wave PAW DFT code. That relaxed the cell's atoms again at its volume, to 0.003 eV/Å, and found its force constants by perturbation theory, at 500 eV and Γ. They were interpolated to 4×4×4 wavevectors, with the long-ranged forces of the Born charges. A mode's diffusivity sums its couplings to the others by the heat flux, and we gave that sum's delta function a Gaussian's standard deviation of 1.1 meV, which is four spacings of the lower half of the modes. The modes have Bose–Einstein statistics, and the structure is frozen at every temperature. Anharmonicity, the long free paths of sound waves, any electrons' heat and a film's interfaces are left out.", "known_error": "It usually reads low, and it failed its check on films. For about 55 bulk oxide glasses at room temperature, it gave a median 0.8 of the measured value, and 0.65 to 1.1 for eight in ten. About a quarter of those were measured as diffusivities, which we multiplied by our own heat capacities. For 19 oxide and nitride films the median was 0.8 too, but that range was 0.5 to 1.6, and it predicted the changes between one laboratory's films no better than assuming none. In–Zn and In–Ga–Zn oxides read 0.45 to 0.75, and no oxide of Hf or Zr could be checked. Other temperatures are nearly unchecked, and the cold values can be much lower still, as Si₃N₄'s was at 100 K.", "at_300_k_w_per_m_k": 1.07, "along_x_y_and_z_at_300_k_w_per_m_k": [1.15, 1.0, 1.05], "by_temperature_w_per_m_k": {"100 K": 0.505, "150 K": 0.728, "200 K": 0.885, "250 K": 0.993, "300 K": 1.07, "400 K": 1.16, "500 K": 1.21, "600 K": 1.24}}, "dielectric_response": {"method": "Perturbation theory in r²SCAN+rVV10 by our DFT code, on a shifted 2×2×2 mesh, with the ions' part from the harmonic modes at Γ. One soft mode can dominate that part in a cell.", "known_error": "These weren't themselves checked against measurements. In 356 oxide cells both constants were a median 2% above those of a method in VASP, whose static constant erred by about 25% against measured oxides. That one was 1.6 to 1.8 times too high for five of nine films with much La or Zr, and only 0.4 to 0.6 of the four highest measured constants, those of Nb₂O₅, SrTa₂O₆, LaLuO₃ and a bismuth borate.", "electronic_dielectric_constant": 4.76, "static_dielectric_constant": 24.1, "mean_born_charges_e": {"Hf": 5.12, "O": -2.61, "Zr": 5.23}}, "notes_on_the_results": {"remarks": ["1 of the 6 melts showed Bragg peaks at first, and ended amorphous only when cooled again, faster."]}, "run_times": ["r²SCAN+rVV10 relaxation, perturbation theory with a field and Allen–Feldman sums in our DFT code (99 atoms): 641 s on 16 vCPUs (AMD EPYC)."]}